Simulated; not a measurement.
{"formula": "C9H8MnO8", "space_group": "P-1", "property": "band gap", "method": {"name": "HSE06, without phonons or spin–orbit coupling", "program": "dft", "known_error": "In our tests on eight chalcogenides of divalent manganese, HSE06 missed the measured gap by 0.3 eV on average, and was about 1 eV too narrow in the one oxide."}, "notes": ["Excitations within a partly filled d shell can absorb light far below this gap.", "Coordinates of k are in the reciprocal axes of the conventional cell.", "The remaining notes are on the crystal's structure and ground state.", "r²SCAN+rVV10 can choose the wrong magnetic order, or give one to a crystal that really has none."], "values": {"band_gap_eV": 3.55, "gap_type": "indirect, but nearly direct", "valence_top_at": "zone-boundary point k = (−0.5, 0.5, 0.5)", "conduction_bottom_at": "zone-boundary point k = (0, 0.5, −0.5)", "least_direct_gap_eV": 3.57, "least_direct_gap_at": "zone-boundary point k = (0, 0.5, −0.5)"}, "structure": {"cell": {"a": 6.254, "b": 7.275, "c": 10.69, "alpha": 91.67, "beta": 99.17, "gamma": 100.49}, "sites": [["Mn", "2i", 0.2344, 0.377, 0.4189], ["H", "2i", 0.1861, 0.5522, 0.9008], ["H", "2i", 0.2577, 0.8928, 0.9556], ["H", "2i", 0.2553, 0.9584, 0.3203], ["H", "2i", 0.3288, 0.7382, 0.2031], ["H", "2i", 0.3488, 0.1201, 0.1419], ["H", "2i", 0.3366, 0.7137, 0.5768], ["H", "2i", 0.3995, 0.7508, 0.442], ["H", "2i", 0.5103, 0.969, 0.3186], ["C", "2i", 0.106, 0.3569, 0.6796], ["C", "2i", 0.1185, 0.9488, 0.7149], ["C", "2i", 0.1585, 0.2837, 0.8079], ["C", "2i", 0.1774, 0.0964, 0.8227], ["C", "2i", 0.2018, 0.408, 0.9139], ["C", "2i", 0.2442, 0.0379, 0.9435], ["C", "2i", 0.2706, 0.3498, 0.0342], ["C", "2i", 0.2928, 0.1638, 0.0484], ["C", "2i", 0.3242, 0.4831, 0.1464], ["O", "2i", 0.0193, 0.5, 0.6722], ["O", "2i", 0.0857, 0.1083, 0.3252], ["O", "2i", 0.1583, 0.2714, 0.5881], ["O", "2i", 0.2704, 0.8821, 0.679], ["O", "2i", 0.2987, 0.6537, 0.122], ["O", "2i", 0.3688, 0.8791, 0.3199], ["O", "2i", 0.3896, 0.4369, 0.2542], ["O", "2i", 0.4105, 0.6634, 0.5122]], "relaxed_in": "r²SCAN+rVV10", "starting_structure": "a measured one from the Crystallography Open Database"}, "ground_state": {"method": "r²SCAN+rVV10", "program": "dft", "energy_above_hull_meV_per_atom": 119, "band_gap_eV": 2.01, "magnetic_order": "antiferromagnetic"}, "run_times": {"this_property": ["HSE06 single point with band energies (52 atoms, 18 k-points, bands at 6 k-points, spin-polarised): 2.8 min on 16 vCPUs (AMD EPYC)."]}}